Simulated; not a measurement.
{"formula": "RbNa3Li12Si4O16", "space_group": "I4/m", "property": "phonon spectrum", "method": {"name": "harmonic phonons by finite displacements in r²SCAN", "program": "The DFT code for the forces and phonopy 4.13 for the interpolation, with our own scripts for the force constants and sums", "known_error": "In our tests of r²SCAN on insulators without moments, the highest optical frequency at Γ, without any longitudinal shift, was typically 1.3% from the measured one (91 crystals) and the entropy at 298 K 1.2% (62), with nine in ten within about 6 and 4%, but one soft polar mode was 30% too low."}, "notes": ["The force constants are from frozen waves at 4 distinct wavevectors, on a superlattice that is at least 12 Å across.", "The LO–TO splitting is from Born charges and ε∞ found by perturbation theory with r²SCAN.", "The optical frequencies at Γ are without the shift of the longitudinal modes.", "The sums over the modes are given whether or not the crystal survives to each temperature, and leave out anharmonicity and thermal expansion.", "An instability between the calculated wavevectors could be missed, as could a weak one to a uniform strain.", "The Debye temperature is that of a Debye spectrum with the same mean frequency, and can lie far from the usual one, which rests on the sound waves.", "The dispersion's lines are in the reciprocal axes of the conventional cell, and run from Γ up to the wave that doubles the primitive cell. A point with * is interpolated, which is least sure for the lowest branches, and can make a real mode imaginary. At ζ = 0 the longitudinal modes have their shift for that direction. Only the lowest and the highest modes are listed, and … stands for the rest.", "Wavevectors q are in the reciprocal axes of the conventional cell. After ≡ comes the shortest equivalent one.", "The remaining notes are on the crystal's structure and ground state.", "The gap in r²SCAN is typically 20 to 30% too narrow, by our tests."], "values": {"has_imaginary_modes": false, "highest_frequency_cm-1": 1022, "optical_frequencies_at_gamma_cm-1": [79, 95, 95, 119, 128, 128, 133, 133, 145, 148, 155, 155, 160, 165, 165, 172, 173, 173, 197, 197, 205, 205, 217, 223, 227, 248, 255, 258, 258, 258, 260, 260, 263, 271, 282, 297, 302, 302, 306, 306, 329, 347, 347, 352, 352, 358, 388, 395, 395, 396, 396, 401, 406, 414, 422, 435, 439, 439, 458, 458, 475, 477, 479, 480, 486, 486, 487, 487, 502, 522, 523, 523, 533, 533, 542, 542, 551, 567, 578, 579, 579, 587, 593, 593, 605, 605, 613, 616, 631, 839, 840, 846, 846, 890, 893, 893, 895, 913, 913, 920, 920, 926, 935, 960, 960], "highest_longitudinal_frequency_at_gamma_cm-1": 1022, "frequencies_at_zone_boundary_cm-1": {"q = (1/2, 1/2, 0)": [68, 72, 75, 77, 86, 99, 107, 134, 138, 142, 145, 149, 150, 154, 156, 164, 170, 174, 175, 178, 186, 187, 199, 212, 213, 214, 227, 228, 233, 237, 243, 249, 260, 262, 262, 262, 280, 283, 290, 294, 295, 309, 327, 329, 347, 352, 369, 371, 374, 386, 390, 391, 391, 395, 396, 398, 406, 415, 434, 434, 446, 448, 462, 472, 475, 476, 477, 486, 489, 501, 501, 505, 516, 520, 523, 539, 545, 552, 552, 563, 571, 575, 584, 588, 593, 596, 600, 609, 613, 614, 619, 638, 837, 839, 846, 847, 894, 898, 898, 902, 907, 910, 913, 923, 929, 943, 965, 1020], "q = (0, 0, 1) ≡ (1, 0, 0)": [69, 82, 82, 103, 121, 121, 123, 123, 125, 136, 151, 151, 151, 167, 167, 174, 176, 176, 179, 179, 182, 197, 202, 202, 216, 216, 221, 225, 231, 235, 235, 252, 256, 259, 262, 262, 262, 278, 278, 287, 315, 315, 319, 324, 347, 359, 359, 372, 379, 379, 386, 390, 390, 390, 394, 403, 406, 408, 408, 436, 448, 448, 461, 467, 467, 471, 481, 481, 500, 500, 510, 520, 520, 527, 537, 541, 548, 548, 551, 551, 570, 585, 588, 588, 591, 591, 601, 610, 613, 613, 618, 636, 837, 837, 845, 846, 892, 900, 900, 900, 902, 907, 907, 925, 941, 960, 960, 1013], "q = (1/2, 0, 1/2)": [86, 87, 98, 105, 107, 116, 130, 131, 137, 140, 144, 147, 158, 167, 171, 174, 177, 177, 182, 190, 194, 194, 199, 213, 214, 218, 221, 224, 230, 231, 247, 249, 258, 262, 266, 267, 273, 274, 286, 288, 294, 303, 312, 315, 352, 355, 359, 362, 365, 377, 381, 391, 407, 407, 410, 417, 419, 420, 429, 435, 456, 460, 467, 469, 473, 477, 482, 486, 491, 491, 498, 503, 510, 514, 517, 521, 546, 551, 561, 564, 568, 571, 579, 579, 587, 593, 612, 612, 614, 617, 630, 630, 843, 843, 846, 846, 884, 884, 890, 892, 907, 915, 919, 922, 944, 956, 970, 1011]}, "dispersion_cm-1": {"(ζ, 0, 0)": {"ζ = 0": [0, 0, 0, 79, 95, 96, 119, 128, 128, 133, 145, 148, 148, 155, 155, 160, 165, 167, "…", 920, 926, 935, 960, 1022], "ζ = 1/2*": [58, 63, 78, 84, 93, 105, 125, 125, 129, 133, 136, 150, 156, 157, 161, "…", 923, 935, 946, 962, 1018], "ζ = 1": [69, 82, 82, 103, 121, 121, 123, 123, 125, 136, 151, 151, 151, 167, 167, 174, 176, 176, 179, 179, 182, "…", 907, 907, 925, 941, 960, 960, 1013]}, "(ζ, ζ, 0)": {"ζ = 0": [0, 0, 0, 79, 95, 96, 119, 128, 128, 133, 145, 148, 148, 155, 155, 160, 165, 167, "…", 920, 926, 935, 960, 1022], "ζ = 1/4*": [37, 42, 72, 78, 92, 97, 117, 120, 134, 135, 140, 149, 152, 154, 158, "…", 922, 929, 939, 962, 1021], "ζ = 1/2": [68, 72, 75, 77, 86, 99, 107, 134, 138, 142, 145, 149, 150, 154, 156, "…", 923, 929, 943, 965, 1020]}, "(0, 0, ζ)": {"ζ = 0": [0, 0, 0, 86, 95, 95, 119, 128, 128, 133, 133, 145, 148, 155, 155, 165, 165, 172, 173, 173, 174, 197, 197, "…", 920, 926, 935, 960, 960, 1008], "ζ = 1/2*": [86, 86, 102, 102, 108, 127, 130, 130, 136, 142, 142, 143, 144, 171, 171, 173, 178, 185, 187, 187, 192, "…", 923, 926, 935, 967, 967, 1007], "ζ = 1": [69, 82, 82, 103, 121, 121, 123, 123, 125, 136, 151, 151, 151, 167, 167, 174, 176, 176, 179, 179, 182, "…", 907, 907, 925, 941, 960, 960, 1013]}}, "density_of_states": {"bin_width_cm-1": 100, "percent_of_modes": [4, 17, 16, 12, 16, 14, 6, 0, 7, 7, 1]}, "mean_frequency_cm-1": 433, "mean_frequency_by_element_cm-1": {"Rb": 99, "Na": 173, "Li": 436, "Si": 588, "O": 461}, "debye_temperature_of_the_mean_frequency_K": 830, "widest_gap_cm-1": 199, "branch_groups": [{"branches": 44, "range_cm-1": [0, 330], "kinetic_energy_percent": {"O": 43, "Li": 21, "Na": 20}}, {"branches": 48, "range_cm-1": [344, 638], "kinetic_energy_percent": {"Li": 55, "O": 39}}, {"branches": 4, "range_cm-1": [837, 848], "kinetic_energy_percent": {"O": 93}}, {"branches": 11, "range_cm-1": [883, 970], "kinetic_energy_percent": {"O": 54, "Si": 44}}, {"branches": 1, "range_cm-1": [1007, 1022], "kinetic_energy_percent": {"O": 55, "Si": 42}}], "zero_point_energy_meV_per_atom": 80.5, "vibrational_free_energy_meV_per_atom": {"50 K": 80, "100 K": 79, "200 K": 73, "298 K": 59, "600 K": -14, "1000 K": -165}, "vibrational_entropy_J_per_K_mol_atoms": {"50 K": 0.7, "100 K": 3.3, "200 K": 9.9, "298 K": 16.0, "600 K": 30.1, "1000 K": 42.0}, "isochoric_heat_capacity_J_per_K_mol_atoms": {"50 K": 1.9, "100 K": 6.1, "200 K": 13.1, "298 K": 17.4, "600 K": 22.4, "1000 K": 23.9}, "isochoric_specific_heat_at_298_K_J_per_g_K": 1.03, "mean_on_site_force_constant_N_per_m": {"Rb": 59, "Na": 47, "Li": 85, "Si": 751, "O": 268}, "rms_displacement_along_one_axis_at_298_K_Å": {"Rb": 0.106, "Na": 0.122, "Li": 0.107, "Si": 0.07, "O": 0.09}, "rms_displacement_along_one_axis_at_0_K_Å": {"Rb": 0.047, "Na": 0.069, "Li": 0.08, "Si": 0.042, "O": 0.058}, "rms_displacement_by_axis_at_298_K_Å": {"Rb": {"c": 0.101, "perpendicular to c": 0.108}, "Na": {"c": 0.122, "perpendicular to c": 0.122}, "Li": {"c": 0.1, "perpendicular to c": 0.11}, "Si": {"c": 0.07, "perpendicular to c": 0.07}, "O": {"c": 0.086, "perpendicular to c": 0.093}}}, "structure": {"cell": {"a": 10.843, "c": 6.285}, "sites": [["Rb", "2a", 0, 0, 0], ["Na", "2b", 0, 0, 0.5], ["Na", "4d", 0, 0.5, 0.25], ["Li", "8h", 0.0733, 0.2851, 0], ["Li", "16i", 0.1071, 0.7658, 0.256], ["Si", "8h", 0.2197, 0.5748, 0], ["O", "8h", 0.1067, 0.6739, 0], ["O", "8h", 0.161, 0.4347, 0], ["O", "16i", 0.084, 0.1964, 0.2837]], "relaxed_in": "r²SCAN", "starting_structure": "a calculated one from the Materials Project"}, "ground_state": {"method": "r²SCAN", "program": "dft", "energy_above_hull_meV_per_atom": 0, "magnetic_order": "none"}, "notes_on_the_results": {"notes": ["The zone's boundary is listed only where a wave doubles the cell. The softest mode there has 68% of its kinetic energy on Rb and 28% on Na, and moves the atoms mostly along c. Na moves furthest."]}, "run_times": {"this_property": ["r²SCAN single point (36 atoms, 32 k-points): 13 s on 4 vCPUs (AMD EPYC).", "r²SCAN single point, 138 runs: from 7 s (36 atoms, 32 k-points) to 23 s (72 atoms, 16 k-points) on 16 vCPUs (AMD EPYC), summing to 36 min.", "r²SCAN DFPT permittivity and Born charges with their ground state (36 atoms, 32 k-points, further k-points of its own for the field's response): 12 s on 16 vCPUs (AMD EPYC).", "phonopy, phonon spectrum and thermal properties from given force constants (36 atoms): 20 s on 4 vCPUs (AMD EPYC).", "phonopy, phonon density of states from given force constants (36 atoms): 9 s on 4 vCPUs (AMD EPYC).", "phonopy, phonon dispersion from given force constants (36 atoms): 3 s on 4 vCPUs (AMD EPYC).", "Together these used 9.7 vCPU-hours."]}}